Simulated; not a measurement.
{"material": "amorphous B₀.₆Si₀.₄O₁.₇ on GaN", "family": "amorphous insulators on GaN and silicon carbide", "design": {"channel": "GaN", "host": "B", "guest": "Si", "share": 0.4, "nitrogen": 0}, "what": "one cell of amorphous B₀.₆Si₀.₄O₁.₇", "formula": "B28O80Si19", "method": "Quenched from the melt with the learned potential PET-MAD, which also gave the vibrations, and relaxed with its cell in r²SCAN (our DFT code). The gap with vibrations is from one snapshot, so its difference from the gap at rest is noisy. A gap is at Γ. It passes over one filled level for every 20 anions, and up to as many empty ones that are spread over fewer than ten atoms. The optical permittivity is from r²SCAN in VASP.", "check_against_measurements": {"summary": "Barriers for holes were compared with 18 photoemission values from three groups, mostly of simple oxides on GaN. A change of insulator within one group's values was 0.63 eV off, against 1.03 eV for predicting no change, but among the metal oxides alone it was hardly better than predicting no change. Barriers for electrons failed the same check (1.6 eV off, no better than no change), and oxynitrides, the interface's own dipole and the other properties are unchecked.", "properties": {"barrier for holes": {"bar": "missed, with an error in a change of 0.63 eV, where 0.5 was allowed and predicting no change gives 1.03", "least_change_taken_as_resolved": "0.65 eV"}}, "failed": {"barrier for electrons": "an error in a change of 1.63 eV, against a bar of 0.50 and 1.60 for predicting no change"}}, "known_limit": "Against 12 measured cases on GaN and SiC, ten of this method's conduction edges were within about 0.8 eV, as often high as low. MgO's was about 3 eV too low, and that of an oxide of Al and Ti 1.5 eV too high. So a change in the barrier for electrons between insulators was no better than predicting none.", "caveats": ["By our own rule, a cell is partly crystallised if its cations' strongest Bragg peak is over half a perfect crystal's. Glassy ones have 0.15 to 0.4 of it, and some lie between.", "The hybrid's gaps of these glasses can miss those of real films by about 2 eV either way. Silica's is 9.9 eV against a measured 8.9 (Afanas'ev and Stesmans, 2000), and MgO's barriers on GaN are 2.3 eV for holes and 0.1 for electrons, against a measured 1.2 and 2.8 (Supardan and colleagues, 2019)."], "quench_ps": 13.8, "partly_crystallised": false, "density_g_cm3": 1.871, "optical_permittivity_zz": 2.022, "gap_ev": {"r2scan": 6.493, "hse06": 7.576, "dielectric_dependent_pbe0": 10.841, "dielectric_dependent_pbe0_with_vibrations": 10.488}, "cations": {"B": {"anions_around": 3.0, "median_bond_angstrom": 1.365}, "Si": {"anions_around": 4.0, "median_bond_angstrom": 1.62}}, "largest_force_left_ev_angstrom": 0.049, "structure_from_learned_potential": {"lattice_angstrom": [[12.357, 0.0, 0.0], [0.0, 12.357, 0.0], [0.0, 0.0, 12.357]], "sites_fractional": [["O", 0.6671, 0.2633, 0.8177], ["O", 0.2336, 0.5259, 0.5562], ["O", 0.1653, 0.3186, 0.0802], ["O", 0.2841, 0.1707, 0.0543], ["O", 0.6387, 0.5455, 0.325], ["O", 0.2368, 0.8329, 0.3206], ["O", 0.775, 0.9406, 0.5567], ["Si", 0.6815, 0.645, 0.3973], ["O", 0.5599, 0.9175, 0.8994], ["O", 0.392, 0.2764, 0.2958], ["O", 0.3978, 0.8628, 0.814], ["O", 0.2811, 0.9299, 0.5389], ["O", 0.0944, 0.7747, 0.8576], ["O", 0.9385, 0.0373, 0.5246], ["B", 0.8914, 0.1596, 0.712], ["O", 0.9393, 0.0805, 0.0285], ["Si", 0.4899, 0.6652, 0.5507], ["B", 0.7469, 0.2746, 0.7433], ["O", 0.5904, 0.1372, 0.5832], ["Si", 0.5749, 0.4605, 0.2484], ["O", 0.1163, 0.165, 0.5242], ["Si", 0.1508, 0.8132, 0.2231], ["Si", 0.0286, 0.6208, 0.1475], ["B", 0.6282, 0.917, 0.8103], ["Si", 0.3536, 0.4011, 0.3077], ["Si", 0.3161, 0.589, 0.9887], ["B", 0.3532, 0.1396, 0.9742], ["O", 0.9169, 0.608, 0.6454], ["O", 0.1172, 0.9752, 0.6153], ["B", 0.8714, 0.3213, 0.2185], ["B", 0.7895, 0.7949, 0.252], ["B", 0.8222, 0.6544, 0.1322], ["O", 0.9276, 0.2448, 0.1626], ["O", 0.7321, 0.3921, 0.9694], ["Si", 0.8387, 0.672, 0.5648], ["Si", 0.999, 0.7801, 0.9465], ["B", 0.6078, 0.1789, 0.483], ["O", 0.8805, 0.7756, 0.8877], ["O", 0.5438, 0.4947, 0.8084], ["O", 0.4014, 0.8978, 0.0047], ["Si", 0.3843, 0.7595, 0.7353], ["O", 0.4475, 0.6594, 0.7934], ["B", 0.3445, 0.0811, 0.773], ["O", 0.2689, 0.0332, 0.7084], ["Si", 0.5155, 0.23, 0.2877], ["O", 0.2561, 0.737, 0.7216], ["B", 0.8428, 0.0244, 0.5784], ["O", 0.2531, 0.5173, 0.0755], ["O", 0.0297, 0.2971, 0.4148], ["O", 0.4658, 0.9776, 0.5529], ["Si", 0.1782, 0.434, 0.1391], ["B", 0.7635, 0.2857, 0.5436], ["O", 0.7209, 0.8578, 0.8197], ["B", 0.228, 0.9792, 0.6219], ["B", 0.0197, 0.5677, 0.6551], ["O", 0.9459, 0.0451, 0.2367], ["O", 0.4456, 0.1029, 0.7351], ["O", 0.9992, 0.139, 0.7011], ["O", 0.9084, 0.6289, 0.1995], ["Si", 0.7425, 0.4614, 0.0792], ["O", 0.2324, 0.6145, 0.8914], ["O", 0.1135, 0.1413, 0.1339], ["B", 0.9472, 0.9352, 0.2494], ["B", 0.4536, 0.8921, 0.9069], ["O", 0.1171, 0.686, 0.2186], ["O", 0.0179, 0.6796, 0.0292], ["O", 0.5416, 0.1599, 0.3956], ["O", 0.8461, 0.965, 0.9126], ["B", 0.5358, 0.1687, 0.0697], ["B", 0.9302, 0.9814, 0.983], ["O", 0.7476, 0.7556, 0.6177], ["O", 0.2145, 0.8433, 0.1106], ["O", 0.3594, 0.6977, 0.0466], ["O", 0.5211, 0.157, 0.179], ["O", 0.7758, 0.7532, 0.1479], ["Si", 0.983, 0.1288, 0.1427], ["O", 0.0008, 0.8981, 0.0072], ["O", 0.6311, 0.2124, 0.0317], ["B", 0.3837, 0.9309, 0.4979], ["O", 0.8706, 0.3015, 0.5193], ["Si", 0.5243, 0.0448, 0.6471], ["O", 0.4404, 0.7689, 0.6165], ["O", 0.0431, 0.8816, 0.2437], ["Si", 0.0442, 0.0794, 0.5916], ["O", 0.8185, 0.4015, 0.1654], ["O", 0.0612, 0.4939, 0.1465], ["O", 0.4052, 0.8889, 0.3969], ["Si", 0.6393, 0.3043, 0.9376], ["O", 0.1682, 0.346, 0.5383], ["B", 0.1022, 0.2701, 0.4941], ["O", 0.3123, 0.11, 0.8752], ["O", 0.5396, 0.5828, 0.6413], ["B", 0.9198, 0.3046, 0.4191], ["O", 0.3465, 0.4295, 0.4347], ["O", 0.5206, 0.3608, 0.9403], ["B", 0.5112, 0.5802, 0.7479], ["O", 0.4444, 0.4794, 0.2511], ["O", 0.7767, 0.5973, 0.4767], ["O", 0.5949, 0.3353, 0.2832], ["O", 0.3916, 0.6065, 0.4885], ["O", 0.621, 0.4768, 0.1277], ["O", 0.0883, 0.6023, 0.7336], ["O", 0.4619, 0.1365, 0.9937], ["O", 0.5809, 0.6957, 0.4641], ["O", 0.8158, 0.0936, 0.6608], ["B", 0.187, 0.2099, 0.088], ["B", 0.3246, 0.5197, 0.4934], ["O", 0.8934, 0.7846, 0.5138], ["B", 0.4923, 0.4588, 0.9003], ["B", 0.1509, 0.4521, 0.5599], ["O", 0.7226, 0.3125, 0.6428], ["B", 0.8151, 0.8647, 0.8741], ["O", 0.0494, 0.4869, 0.5862], ["O", 0.8517, 0.8834, 0.2705], ["O", 0.604, 0.9663, 0.7156], ["Si", 0.1669, 0.6817, 0.8009], ["O", 0.2343, 0.4164, 0.2567], ["O", 0.7324, 0.7475, 0.3335], ["O", 0.787, 0.5829, 0.0562], ["O", 0.8522, 0.2445, 0.7686], ["Si", 0.3435, 0.8194, 0.0926], ["B", 0.8038, 0.8355, 0.5612], ["O", 0.3975, 0.8372, 0.2125], ["O", 0.8614, 0.3215, 0.3284], ["B", 0.346, 0.8528, 0.311], ["O", 0.6981, 0.2409, 0.4669], ["O", 0.4146, 0.5158, 0.95]]}, "structure_after_r2scan": {"lattice_angstrom": [[12.487, -0.059, 0.034], [-0.059, 12.54, 0.003], [0.034, 0.003, 11.996]], "sites_fractional": [["O", 0.6632, 0.2573, 0.8099], ["O", 0.2265, 0.5402, 0.5397], ["O", 0.1579, 0.3257, 0.0917], ["O", 0.293, 0.1991, 0.0601], ["O", 0.633, 0.562, 0.3147], ["O", 0.2369, 0.8217, 0.3367], ["O", 0.7883, 0.9441, 0.5476], ["Si", 0.6779, 0.6578, 0.3912], ["O", 0.5574, 0.9094, 0.914], ["O", 0.3923, 0.2835, 0.3053], ["O", 0.3972, 0.8572, 0.8244], ["O", 0.288, 0.9326, 0.5479], ["O", 0.0907, 0.7665, 0.8633], ["O", 0.9482, 0.0455, 0.5142], ["B", 0.896, 0.163, 0.7091], ["O", 0.9478, 0.0737, 0.0145], ["Si", 0.4851, 0.6747, 0.5468], ["B", 0.7479, 0.2698, 0.7395], ["O", 0.6007, 0.1288, 0.5964], ["Si", 0.5731, 0.4654, 0.2507], ["O", 0.1181, 0.1802, 0.5099], ["Si", 0.1486, 0.8055, 0.2391], ["Si", 0.0181, 0.617, 0.1648], ["B", 0.6273, 0.9062, 0.8241], ["Si", 0.3566, 0.4069, 0.3122], ["Si", 0.3073, 0.581, 0.9861], ["B", 0.3587, 0.1466, 0.9878], ["O", 0.9164, 0.6118, 0.6361], ["O", 0.1253, 0.9952, 0.6092], ["B", 0.8748, 0.3168, 0.1975], ["B", 0.7954, 0.799, 0.2444], ["B", 0.8175, 0.6498, 0.1309], ["O", 0.9332, 0.2389, 0.1485], ["O", 0.7174, 0.4021, 0.9492], ["Si", 0.8396, 0.6782, 0.5573], ["Si", 0.9956, 0.7719, 0.9545], ["B", 0.6134, 0.1717, 0.4933], ["O", 0.8788, 0.7649, 0.8938], ["O", 0.5229, 0.4873, 0.8002], ["O", 0.3982, 0.889, 0.02], ["Si", 0.38, 0.7586, 0.7411], ["O", 0.4357, 0.6539, 0.796], ["B", 0.3495, 0.0772, 0.7858], ["O", 0.2712, 0.035, 0.7202], ["Si", 0.5158, 0.2419, 0.3045], ["O", 0.2529, 0.7401, 0.7239], ["B", 0.8543, 0.028, 0.5704], ["O", 0.2387, 0.5261, 0.0832], ["O", 0.0299, 0.3044, 0.3928], ["O", 0.4739, 0.9741, 0.558], ["Si", 0.1723, 0.4389, 0.1519], ["B", 0.7721, 0.2773, 0.5354], ["O", 0.7146, 0.8421, 0.8362], ["B", 0.2333, 0.9881, 0.6266], ["B", 0.0179, 0.5722, 0.6434], ["O", 0.9551, 0.0445, 0.2285], ["O", 0.4517, 0.0918, 0.7482], ["O", 0.0036, 0.153, 0.6934], ["O", 0.8945, 0.6172, 0.2068], ["Si", 0.7396, 0.4586, 0.0674], ["O", 0.2248, 0.6049, 0.8862], ["O", 0.1192, 0.1424, 0.1186], ["B", 0.9572, 0.9369, 0.2475], ["B", 0.4518, 0.8848, 0.9204], ["O", 0.0977, 0.6857, 0.2435], ["O", 0.0138, 0.6753, 0.0423], ["O", 0.5348, 0.1698, 0.4144], ["O", 0.8484, 0.9529, 0.9086], ["B", 0.5411, 0.1768, 0.08], ["B", 0.9326, 0.9724, 0.9788], ["O", 0.7572, 0.7646, 0.6165], ["O", 0.2134, 0.821, 0.1206], ["O", 0.3602, 0.6882, 0.0378], ["O", 0.533, 0.1717, 0.1935], ["O", 0.7852, 0.753, 0.1392], ["Si", 0.9902, 0.126, 0.13], ["O", 0.9975, 0.89, 0.0133], ["O", 0.6313, 0.2216, 0.0321], ["B", 0.39, 0.9255, 0.5072], ["O", 0.8757, 0.3011, 0.5057], ["Si", 0.5315, 0.0367, 0.658], ["O", 0.4401, 0.7735, 0.6216], ["O", 0.0542, 0.889, 0.2556], ["Si", 0.0509, 0.0941, 0.5818], ["O", 0.826, 0.3917, 0.1344], ["O", 0.0559, 0.4938, 0.1682], ["O", 0.4085, 0.8748, 0.4071], ["Si", 0.6315, 0.3058, 0.9288], ["O", 0.1674, 0.3603, 0.5157], ["B", 0.1027, 0.282, 0.4745], ["O", 0.3172, 0.108, 0.8901], ["O", 0.5263, 0.5852, 0.6351], ["B", 0.9211, 0.3074, 0.4012], ["O", 0.3596, 0.4439, 0.4409], ["O", 0.51, 0.3514, 0.9319], ["B", 0.4956, 0.5767, 0.744], ["O", 0.4438, 0.4807, 0.2437], ["O", 0.771, 0.6071, 0.4703], ["O", 0.5907, 0.3495, 0.3086], ["O", 0.3841, 0.6265, 0.48], ["O", 0.6229, 0.462, 0.1273], ["O", 0.0863, 0.606, 0.7233], ["O", 0.4647, 0.1351, 0.011], ["O", 0.5799, 0.7061, 0.4631], ["O", 0.8256, 0.0933, 0.6567], ["B", 0.1897, 0.2213, 0.0887], ["B", 0.3235, 0.5358, 0.487], ["O", 0.8978, 0.786, 0.501], ["B", 0.4751, 0.4471, 0.8945], ["B", 0.1475, 0.4635, 0.5415], ["O", 0.7312, 0.3098, 0.6355], ["B", 0.8133, 0.8517, 0.8796], ["O", 0.0463, 0.4929, 0.5716], ["O", 0.8623, 0.8828, 0.2618], ["O", 0.6093, 0.9576, 0.7265], ["Si", 0.1626, 0.6793, 0.7989], ["O", 0.236, 0.4217, 0.268], ["O", 0.7307, 0.7593, 0.3273], ["O", 0.7783, 0.5817, 0.0529], ["O", 0.8502, 0.2406, 0.771], ["Si", 0.3413, 0.8012, 0.1003], ["B", 0.8139, 0.8404, 0.5535], ["O", 0.3947, 0.8085, 0.224], ["O", 0.8601, 0.3238, 0.3103], ["B", 0.3457, 0.8346, 0.3241], ["O", 0.7098, 0.2186, 0.4652], ["O", 0.3945, 0.4951, 0.9495]]}, "run_times": ["r²SCAN and HSE06 on the channel's crystal in our DFT code (4 atoms): 11 s on 16 vCPUs (Intel Xeon).", "melt, quench and vibrations of the glass with PET-MAD, 6 runs (127 atoms): 986 to 2,256 s each on 4 vCPUs (AMD EPYC, Intel Xeon).", "r²SCAN relaxation of the glass in our DFT code, 6 runs (127 atoms): 187 to 671 s each on 16 vCPUs (AMD EPYC).", "levels of the glass in our DFT code, once with HSE06 and twice with dielectric-dependent PBE0, 6 runs (127 atoms): 265 to 367 s each on 16 vCPUs (AMD EPYC, Intel Xeon).", "melt and quench of the insulator on the channel with PET-MAD, 10 runs (312 atoms): 804 to 2,173 s each on 16 vCPUs (AMD EPYC, Intel Xeon).", "r²SCAN relaxation of the stack in our DFT code, 10 runs (402 atoms): 399 to 2,012 s each on 16 vCPUs (AMD EPYC, Intel Xeon)."]}